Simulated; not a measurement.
{"formula": "C5H4OS3", "space_group": "P2_1/c", "property": "relaxed structure and formation energy", "method": {"name": "r²SCAN+rVV10", "program": "dft", "known_error": "On molecular and organic crystals with hydrogen in our tests, none with a Hubbard U, it put 14 formation energies 0.1 eV per atom below their measured enthalpies, and made volumes 5% too small, on average. Its competing phases and elements may have used any of our builds. Put on one zero, their energies agreed within 0.13 meV per atom in nine of ten, but about one magnetic run in fifty ended in another state."}, "notes": ["The hull is built from a list of measured and predicted phases of these elements, in the same method. Most of those were relaxed by a learned potential and then loosely by DFT, which in a few left the potential's cell as it was.", "The formation energy leaves out zero-point energy, which matters with so much hydrogen.", "The cohesive energy is relative to free atoms, and not to free molecules.", "An organic compound can lie far above the hull and still keep, since its bonds change only over high barriers.", "The groups are judged by their atoms' distances, and leave out bonds to metals.", "A label such as C1 counts that element's sites, in the structure's order.", "The formation energy is relative to graphite, H₂ molecules, O₂ molecules and orthorhombic S₈.", "Our list of phases has no other structure of this formula, so none was compared.", "In a crystal of molecules, the gap in r²SCAN+rVV10 was typically 35 to 45% narrower than by G₀W₀ in our tests."], "structure": {"cell": {"a": 3.943, "b": 10.972, "c": 14.595, "beta": 96.35}, "sites": [["C", "4e", 0.029, 0.1273, 0.4202], ["C", "4e", 0.0888, 0.6893, 0.9939], ["C", "4e", 0.1332, 0.2282, 0.3602], ["C", "4e", 0.1671, 0.1607, 0.9], ["C", "4e", 0.402, 0.1332, 0.7421], ["H", "4e", 0.0033, 0.1429, 0.5698], ["H", "4e", 0.1767, 0.5717, 0.1146], ["H", "4e", 0.2447, 0.0656, 0.4385], ["H", "4e", 0.365, 0.6964, 0.9979], ["O", "4e", 0.4731, 0.593, 0.8238], ["S", "4e", 0.0774, 0.1538, 0.0143], ["S", "4e", 0.2607, 0.2136, 0.2512], ["S", "4e", 0.3272, 0.0429, 0.8395]], "relaxed_in": "r²SCAN+rVV10", "before_relaxation": {"source": "a measured one from the Crystallography Open Database", "space_group": "P2_1/c", "cell": {"a": 4.074, "b": 11.154, "c": 14.778, "beta": 94.65}, "sites": [["C", "4e", 0.031, 0.127, 0.4192], ["C", "4e", 0.0733, 0.6926, 0.9957], ["C", "4e", 0.1432, 0.2321, 0.3594], ["C", "4e", 0.1687, 0.1601, 0.8989], ["C", "4e", 0.3992, 0.1287, 0.7422], ["H", "4e", 0.0125, 0.1494, 0.5581], ["H", "4e", 0.1524, 0.5836, 0.1112], ["H", "4e", 0.2103, 0.0716, 0.4347], ["H", "4e", 0.3117, 0.6923, 0.9968], ["O", "4e", 0.4779, 0.5881, 0.8222], ["S", "4e", 0.072, 0.1547, 0.0114], ["S", "4e", 0.2734, 0.2197, 0.2508], ["S", "4e", 0.326, 0.042, 0.8398]]}}, "values": {"formation_energy_eV_per_atom": -0.084, "energy_above_hull_meV_per_atom": 211, "cohesive_energy_eV_per_atom": 4.7, "band_gap_eV": 2.75, "gap_is_direct": false, "least_direct_gap_eV": 2.82, "density_g_per_cm3": 1.87, "volume_Å3_per_atom": 12.07, "magnetic_order": "none", "covalent_groups_of_non_metals_per_formula_unit": {"C5H4OS3": 1}, "dimensions_of_bonding": 0, "is_polar": false, "nearest_neighbours_Å": {"C–H": 1.09, "C–O": 1.21, "C–C": 1.35, "C–S": 1.72}, "neighbours": {"C1": "2 H at 1.09 and 1.10 Å (106° apart) and 2 C at 1.50 and 1.54 Å (C–C–C 106°)", "C2": "2 H at 1.09 Å (109° apart), 1 C at 1.54 Å and 1 S at 1.84 Å (C–C–S 109°)", "C3": "2 C at 1.35 and 1.50 Å (116° apart) and 1 S at 1.73 Å", "C4": "1 C at 1.35 Å and 2 S at 1.72 and 1.74 Å", "C5": "1 O at 1.21 Å and 2 S at 1.78 Å", "H1, H2, H3 and H4": "1 C at 1.09 to 1.10 Å", "O": "1 C at 1.21 Å", "S1, S2 and S3": "2 C at 1.72 to 1.84 Å (90 to 96° apart)"}, "lowest_mixture_of_other_formulas": [{"formula": "C", "share_of_atoms": 0.346}, {"formula": "H2O", "space_group": "R-3", "share_of_atoms": 0.231, "formation_energy_eV_per_atom": -1.067, "structure_is_from": "the Materials Project"}, {"formula": "S", "share_of_atoms": 0.231}, {"formula": "CH4", "space_group": "I-43m", "share_of_atoms": 0.192, "formation_energy_eV_per_atom": -0.258, "structure_is_from": "the Materials Project"}], "energy_above_that_mixture_meV_per_atom": 211}, "measured": ["The calculation began from the structure of COD 2206302 (doi:10.1107/S1600536805018234).", "Measured: volume 12.87 Å³/atom (294 K, diffraction)."], "notes_on_the_results": {"notes": ["DFT reaches this structure both by itself and after a learned potential has taken the relaxation's first steps. No distortion of lower symmetry was looked for, except any that an order of spins or orbitals brings, so the crystal may be unstable against one.", "Its volume ends 6% smaller than in the measured structure from which it began. The calculation leaves out thermal and zero-point expansion.", "The strongest bonds, judged by their lengths, form separate C₅H₄OS₃ groups, and the shortest contact between those is H–H at 2.23 Å. Between atoms other than H it is C–O at 3.23 Å.", "No moments survive from a start with parallel spins.", "The band gap is indirect, from a point near k = (0.21, 0.3, −0.06) to a point near k = (0.46, 0, −0.43). The least direct gap lies at a point near k = (0.33, 0.11, −0.17). Here k is in the reciprocal axes of the conventional cell."]}, "run_times": {"relaxation_and_ground_state": ["The learned potential PET-MAD, first guess at the structure, which DFT may not use (52 atoms): 22 s on 4 vCPUs (Intel Xeon).", "r²SCAN+rVV10 single point, 2 runs (52 atoms, spin-polarised): 9 s (12 k-points) and 14 s (20 k-points) on 16 vCPUs (AMD EPYC).", "r²SCAN+rVV10 relaxation, 5 runs (52 atoms): from 11 s (10 k-points, 6 steps) to 24 s (12 k-points, 13 steps) on 16 vCPUs, summing to 83 s.", "r²SCAN+rVV10 single point with band energies, 3 runs (52 atoms, 20 k-points): from 9 s (bands at 25 k-points) to 31 s (bands at 42 k-points) on 16 vCPUs, summing to 62 s.", "Together these used 46 vCPU-minutes."]}}